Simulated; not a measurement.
{"formula": "BaSrYCu4O8", "space_group": "Amm2", "property": "magnetic ground state among collinear orders", "method": {"name": "r²SCAN", "program": "dft", "known_error": "On oxides and halides that come out as metals without a U in our tests, it told rightly whether a magnet has a net moment or is an antiferromagnet in 25 of 44, and gave moments to 32 of 38 that have no magnetic order. Its competing phases and elements may have used any of our builds. Put on one zero, their energies agreed within 0.13 meV per atom in nine of ten, but about one magnetic run in fifty ended in another state."}, "notes": ["The moments are spins alone, and a site's is that within a sphere whose radius is about 0.4 of its atom's shortest bond.", "A label such as Cu2 counts that element's sites, in the structure's order.", "Without a U, r²SCAN can turn an insulating oxide or halide with moments into a metal.", "r²SCAN can give a metal moments that are too large, or that the real one lacks, and can choose the wrong order."], "caution": "Some of these results are doubtful; see the notes after them.", "structure": {"cell": {"a": 3.801, "b": 3.844, "c": 26.808}, "sites": [["Ba", "2a", 0, 0, 0], ["Sr", "2a", 0, 0, 0.2695], ["Y", "2a", 0, 0, 0.1374], ["Cu", "2b", 0.5, 0, 0.4209], ["Cu", "2b", 0.5, 0, 0.5757], ["Cu", "2b", 0.5, 0, 0.6995], ["Cu", "2b", 0.5, 0, 0.8465], ["O", "2a", 0, 0, 0.5846], ["O", "2a", 0, 0, 0.6915], ["O", "2b", 0.5, 0, 0.0845], ["O", "2b", 0.5, 0, 0.1919], ["O", "2b", 0.5, 0, 0.3506], ["O", "2b", 0.5, 0, 0.489], ["O", "2b", 0.5, 0, 0.7791], ["O", "2b", 0.5, 0, 0.9161]], "relaxed_in": "r²SCAN", "starting_structure": "a calculated one from the Materials Project"}, "values": {"magnetic_order": "antiferromagnetic", "kind_of_order_is_decided_in_this_method": true, "net_moment_μB_per_formula_unit": 0.0, "site_moments_μB": {"Cu2": [0.47, -0.47], "Cu3": [0.47, -0.47], "Cu4": [0.04, -0.04]}, "list_of_orders": [{"order": "the ground state's order (spins opposed in all of the Cu2–Cu2 pairs at 3.79 Å, all of the Cu3–Cu3 pairs at 3.79 Å and all of the Cu2–Cu2 pairs at 3.84 Å)", "energy_meV_per_magnetic_atom": -35}, {"order": "parallel spins (0.2 μB on only half of the Cu)", "energy_meV_per_magnetic_atom": 0}]}, "ground_state": {"method": "r²SCAN", "program": "dft", "energy_above_hull_meV_per_atom": 12}, "notes_on_the_results": {"notes": ["By their coarse meshes of k-points, the list's energies can be several meV off.", "Spins are parallel out to 3.32 Å, and opposed in all of the Cu2–Cu2 pairs at 3.80 Å and in all of the Cu3–Cu3 pairs at 3.80 Å. The spins form alternating (111) layers, 2.7 Å apart. The pairs that O bridges at over 140° are Cu–O–Cu at 3.80 Å (166 to 167°) and 3.84 Å (166 to 168°), all opposed.", "This is the lowest state found from 11 collinear starts. The list's distances and energies, per magnetic atom, are from rougher runs with fewer k-points, on the structure relaxed from parallel spins. With the two compared states relaxed and with the full k-points, this state lies 37 meV per magnetic atom below parallel spins. The atoms that count as magnetic here are half of the Cu."]}}